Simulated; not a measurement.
{"formula": "Cd4P2I3", "space_group": "Pbca", "property": "relaxed structure and ground state", "method": {"name": "BEEF-vdW", "program": "VASP 6.6.1", "in_general": "The crystal is relaxed with density functional theory in VASP, a plane-wave PAW code, using BEEF-vdW, a nonlocal van der Waals functional that was trained on molecules, solids and surfaces, with spin. DFT starts from a learned potential's guess (PET-MAD or PET-OMat) where that lies near the starting structure, and from the starting structure too where the guess goes far. A few collinear magnetic orders are tried wherever a moment survives, and the relaxation keeps the starting symmetry unless such an order lowers it. All this is at 0 K, for perfectly ordered crystals, without zero-point energy, spin–orbit coupling or a Hubbard U. VASP gives the energies, forces and stresses, and our own optimiser moves the atoms and the cell, with the stress corrected for the finite cutoff.", "caveats": ["Spin–orbit coupling, which is left out, may narrow this gap. In our tests on 207 iodides, pooled over methods from PBE and r²SCAN to hybrids and G₀W₀, it took 0.2 eV off the gap in the median, and up to 0.5."]}, "structure": {"cell": {"a": 12.919, "b": 13.246, "c": 13.016}, "sites": [["Cd", "8c", 0.0412, 0.2147, 0.0695], ["Cd", "8c", 0.0856, 0.06, 0.7909], ["Cd", "8c", 0.0942, 0.5162, 0.9304], ["Cd", "8c", 0.2032, 0.5893, 0.5756], ["P", "8c", 0.0521, 0.5463, 0.4526], ["P", "8c", 0.096, 0.103, 0.5979], ["I", "8c", 0.0636, 0.7437, 0.6758], ["I", "8c", 0.1832, 0.0757, 0.2477], ["I", "8c", 0.2468, 0.6791, 0.9297]], "relaxed_in": "BEEF-vdW", "starting_structure": "a measured one from the Crystallography Open Database", "before_relaxation": {"space_group": "Pbca", "cell": {"a": 12.654, "b": 12.89, "c": 12.725}, "sites": [["Cd", "8c", 0.041, 0.2146, 0.0735], ["Cd", "8c", 0.0881, 0.0579, 0.7902], ["Cd", "8c", 0.0947, 0.5178, 0.9304], ["Cd", "8c", 0.2032, 0.5928, 0.5745], ["P", "8c", 0.0531, 0.5476, 0.452], ["P", "8c", 0.0964, 0.102, 0.5982], ["I", "8c", 0.0631, 0.7485, 0.676], ["I", "8c", 0.1828, 0.0748, 0.247], ["I", "8c", 0.2471, 0.6812, 0.9296]]}}, "values": {"volume_Å3_per_atom": 30.93, "density_g_per_cm3": 5.32, "formation_energy_eV_per_atom": -0.36, "band_gap_eV": 1.38, "least_direct_gap_eV": 1.38, "magnetic_order": "none"}, "measured": ["Measured at an unlisted temperature: a = 12.654 Å, b = 12.890 Å and c = 12.725 Å (Rebbah et al., Acta Crystallographica B, 1980; COD 1001135). The relaxed volume is 7.3% larger. In the measured cell, the relaxed fractional coordinates put every atom within 0.07 Å of its measured place."], "notes_on_the_results": {"notes": ["Relaxed Cd₄P₂I₃: space group Pbca, 72 atoms in the primitive cell, 30.93 Å³ per atom, 5.32 g/cm³", "Neighbours: Cd1 has 2 P at 2.54 and 2.55 Å (168° apart) and 4 I at 3.32 to 3.62 Å [1 more I at 3.98 Å]. Cd2 has 2 P at 2.57 and 2.58 Å (158° apart) and 3 I (1 at 3.13, 1 at 3.23 and 1 at 3.53 Å) [1 more I at 3.94 Å]. Cd3 has 2 P at 2.69 and 2.74 Å, 2 I at 2.91 and 2.92 Å and 1 Cd at 3.06 Å [CdP₂I₂ tetrahedron, angles 92 to 115°]. Cd4 has 2 P at 2.59 and 2.62 Å (146° apart), 3 I (1 at 3.02, 1 at 3.14 and 1 at 3.65 Å) and 1 Cd at 3.52 Å [1 more I at 4.08 Å]. P1 has 1 P at 2.20 Å and 3 Cd (1 at 2.55, 1 at 2.57 and 1 at 2.59 Å). P2 has 5 Cd at 2.54 to 2.74 Å. I1 has 4 Cd at 3.02 to 3.62 Å. I2 and I3 have 4 Cd at 2.91 to 3.65 Å.", "Formation energy: −0.360 eV per atom, from hcp Cd (space group P6_3/mmc), black P (space group Cmce; measured enthalpies usually start from red P or else from white P, which lies higher) and solid I₂ (space group Cmce).", "Magnetism: no moments survive from a start with parallel spins.", "Band gap (BEEF-vdW): 1.38 eV, direct, at Γ. Spin–orbit coupling, which is left out, may narrow this gap. In our tests on 207 iodides, pooled over methods from PBE and r²SCAN to hybrids and G₀W₀, it took 0.2 eV off the gap in the median, and up to 0.5."]}, "run_times": {"this_calculation": ["The learned potential PET-MAD, first guess at the structure, which DFT may not use (72 atoms): 16 s on 4 vCPUs (AMD EPYC).", "VASP, BEEF-vdW single point, 2 runs (72 atoms): 13 min (2 k-points, spin-polarised, light settings) and 30 min (3×3×3 k-mesh) on 32 vCPUs (AMD EPYC).", "The learned potential PET-OMat, finite-difference Hessian to precondition DFT's relaxation (72 atoms): 22 s on 4 vCPUs (AMD EPYC).", "VASP, BEEF-vdW relaxation (72 atoms, 2 k-points, 5 steps): 49 min on 32 vCPUs (Intel Xeon).", "VASP, BEEF-vdW single point with band energies (72 atoms, 4 k-points, bands at 43 k-points): 2.3 h on 32 vCPUs (AMD EPYC).", "Together these used 124 vCPU-hours."]}}